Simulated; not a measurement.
{"formula": "Mg5Pd6P", "space_group": "Cmmm", "property": "orbital make-up of the electronic states", "method": {"name": "r²SCAN, with Löwdin's projections of the states", "program": "our DFT code", "known_error": "In our tests on 61 crystals, our DFT code and VASP agreed within 0.05 eV on a centre and 1 point on a share nine times in ten, but another choice of orbitals often changes a share by 10 to 60% of itself, and typically moves a centre by 0.1 eV, or by 0.3 for an early metal's d and 0.7 for a metal's p."}, "notes": ["Our DFT code projects the states on free atoms' orbitals, made orthogonal by Löwdin's method, and our own script averages over energy, so counts and shares are approximate.", "A shell's centre is the mean energy of the middle 80% of its filled states, over all its element's atoms, and its marks are the means around their 10% and 90% points. Its count includes its share of the bonds, so a formally empty shell has one too.", "Energies are from the Fermi level, and states are counted down to −12 eV, or −17 for P 3p. A shell may have gaps between its marks, so its centre is a mean and needn't be a level. Weight in a distant band can pull a mark far out, and the centre too.", "Densities of states are of both spins, and are converged to about 5%, except beside narrow peaks and in dips. Those at the Fermi level are averaged over about 0.1 eV, so beside a steep edge they take in its tail."], "caution": "Some of these results are doubtful; see the notes after them.", "structure": {"cell": {"a": 4.461, "b": 13.338, "c": 6.191}, "sites": [["Mg", "2a", 0, 0, 0], ["Mg", "4i", 0, 0.3293, 0], ["Mg", "4j", 0, 0.3285, 0.5], ["Pd", "4l", 0, 0.5, 0.2633], ["Pd", "8n", 0, 0.1566, 0.2612], ["P", "2d", 0, 0, 0.5]], "relaxed_in": "r²SCAN", "starting_structure": "a calculated one from the Alexandria database"}, "values": {"filled_shells": {"Pd 4d": {"electrons_per_atom": 9.6, "centre_eV": -3.33, "lower_mark_eV": -4.8, "upper_mark_eV": -2.0}, "P 3p": {"electrons_per_atom": 3.9, "centre_eV": -4.48, "lower_mark_eV": -6.6, "upper_mark_eV": -0.6}}, "states_at_the_fermi_level_per_eV_per_atom": 0.37, "mean_states_per_eV_per_atom_in_ranges_from_the_fermi_level": {"−1.5 to 0 eV": 0.33, "−0.3 to 0 eV": 0.4, "0 to 0.3 eV": 0.35, "0 to 1.5 eV": 0.28}, "shares_at_the_fermi_level_percent": {"Pd 4d": 32, "P 3p": 12, "the rest": 55}, "states_at_the_fermi_level_per_eV_per_atom_of_its_element": {"Pd 4d": 0.24, "P 3p": 0.55}}, "ground_state": {"method": "r²SCAN", "program": "our DFT code", "energy_above_hull_meV_per_atom": 64, "magnetic_order": "none"}, "notes_on_the_results": {"notes": ["Within 1.5 eV of the Fermi level the density of states, per eV and atom and averaged over about 0.1 eV, is highest (0.46) at −0.35 eV. Within 1.5 eV of the Fermi level it is lowest (0.18) at −1.05 eV.", "The rest of the states lies in shells that aren't named, such as most elements' outer s, or in no orbital, as between the atoms. At the Fermi level it is so large that the named shells are a poor description. Most metals' empty p shells aren't projected on, so their neighbours' counts and shares take in part of that weight."]}, "run_times": {"this_property": ["Our DFT code, r²SCAN single point with density of states (12 atoms, 486 k-points, 2,816-point k-mesh for the density of states): 46 s on 16 vCPUs (AMD EPYC)."]}}